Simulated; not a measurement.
{"formula": "Ba2Mg4Ge3Si", "space_group": "P-4m2", "property": "plasma frequency and Fermi velocity", "method": {"name": "r²SCAN", "program": "The DFT code and BoltzTraP2 26.3.1", "known_error": "In our tests on 28 metals, its plasma frequencies missed the measured ones by 13% in the median and were mostly too high, most of all in the magnets Fe and FeSn, at 1.7 and 2.6 times the measured."}, "notes": ["BoltzTraP2 interpolated the bands from 9840 irreducible k-points. The sums over the Fermi surface are at 300 K, without spin–orbit coupling. The plasma frequency is Drude's, unscreened. All electrons are taken to have one mean free path λ, which isn't calculated. Correlations that make electrons heavier are left out."], "structure": {"cell": {"a": 4.647, "c": 11.387}, "sites": [["Ba", "2g", 0, 0.5, 0.2546], ["Mg", "1a", 0, 0, 0], ["Mg", "1b", 0.5, 0.5, 0], ["Mg", "2g", 0, 0.5, 0.6291], ["Ge", "1c", 0.5, 0.5, 0.5], ["Ge", "2g", 0, 0.5, 0.8652], ["Si", "1d", 0, 0, 0.5]], "relaxed_in": "r²SCAN", "starting_structure": "a calculated one from the Alexandria database"}, "values": {"plasma_frequency_eV": 4.23, "rms_fermi_velocity_1e5_m_per_s": 8.76, "resistivity_times_mean_free_path_1e-16_ohm_m2": 27.3, "lowest_plasma_frequency_eV": 0.57, "highest_plasma_frequency_eV": 5.16, "resistivity_times_mean_free_path_along_best_axis_1e-16_ohm_m2": 18.5, "resistivity_times_mean_free_path_along_worst_axis_1e-16_ohm_m2": 744}, "ground_state": {"method": "r²SCAN", "program": "dft", "energy_above_hull_meV_per_atom": 47, "magnetic_order": "none"}, "notes_on_the_results": {"notes": ["The plasma frequency is 5.16 eV in the ab plane and 0.57 along c, with a root mean square of 4.23. On their own k-mesh, these sums have 0.22 states per eV and atom at the Fermi level.", "The resistivity times λ is 18.5 × 10⁻¹⁶ Ω m² in the ab plane and 744 along c, with a harmonic mean of 27.3."]}, "run_times": {"this_property": ["r²SCAN single point with band energies (10 atoms, 196 k-points, bands at 40 k-points): 20 s on 4 vCPUs (AMD EPYC).", "r²SCAN single point with band energies, 16 runs (10 atoms, 196 k-points): from 10 s (bands at 92 k-points) to 1.7 min (bands at 2,460 k-points) on 16 vCPUs (AMD EPYC), summing to 11 min.", "BoltzTraP2, band interpolation and Boltzmann transport, 5 runs (10 atoms, 6 bands): from 6 s (40 irreducible k-points) to 22 s (1,350 irreducible k-points) on 4 vCPUs (AMD EPYC), summing to 54 s.", "BoltzTraP2, band interpolation and Boltzmann transport, 2 runs (10 atoms, 6 bands): 68 s (3,570 irreducible k-points) and 8.9 min (9,840 irreducible k-points) on 32 vCPUs (AMD EPYC).", "Together these used 8.4 vCPU-hours."]}}